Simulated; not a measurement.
{"series": "Wurtzites with 3 Mg on cation sites and 1 anion vacancy, in a cell of 48 formula units, stress-free", "what_changes": "the host", "about": "These values are gathered from the members' own records, and the series may have further members that aren't given here. A pair of members is compared in the methods that have both. The methods disagree on it if two put it in opposite orders, each by more than any stated margin, and it's otherwise too close to tell if one is within that margin. Signs are counted likewise. A percentage is null where the mean size is within the margin. Agreement between methods doesn't show that they're right.", "quantities": [{"quantity": "the rock salt phase's energy over the wurtzite phase's, in meV per formula unit", "methods_and_checks": ["DFT, from structures that the learned potential PET-MAD proposed. Each semilocal functional has its own relaxations, and any other method is a single point on those of r²SCAN+rVV10. Rock salt's cations are always quasi-random. The nearest checks against measurements follow, for r²SCAN+rVV10. The dopant's share past which rock salt is lower than wurtzite, against where it first appears in films: 33% off on 4 values (mark 25%). This missed our marks. It's 49% against 35 to 40% in AlScN, 37% against 58% in ZnMgO, and 19% against 30% in AlCrN."], "members": [{"member": "AlN", "r²SCAN+rVV10": 228.0, "r²SCAN": 268.8, "PBEsol": 145.9, "LDA": 129.6, "HSE06": 223.7}, {"member": "GaN", "r²SCAN+rVV10": 734.4, "r²SCAN": 788.7, "PBEsol": 706.8, "LDA": 720.6, "HSE06": 799.0}, {"member": "Al0.75Sc0.25N", "r²SCAN+rVV10": 106.1, "r²SCAN": 149.6, "PBEsol": 32.6, "LDA": 10.0, "HSE06": 113.6}, {"member": "Al0.67Sc0.33N", "r²SCAN+rVV10": 56.2, "r²SCAN": 100.0, "PBEsol": -8.7, "LDA": -33.0, "HSE06": 68.4}], "agreement": {"margin": 2.0, "all methods": {"on_each_member's_sign": {"agree": 3, "disagree": 1}, "on_each_pair's_order": {"agree": 6, "disagree": 0}}, "r²SCAN against r²SCAN+rVV10": {"on_each_member's_sign": {"agree": 4, "disagree": 0}, "on_each_pair's_order": {"agree": 6, "disagree": 0}, "mean_difference": 45.6, "mean_absolute_difference_as_percent_of_the_mean_size": 16.2, "mean_absolute_difference_in_changes_between_members_as_percent_of_their_mean_size": 1.9}, "PBEsol against r²SCAN+rVV10": {"on_each_member's_sign": {"agree": 3, "disagree": 1}, "on_each_pair's_order": {"agree": 6, "disagree": 0}, "mean_difference": -62.0, "mean_absolute_difference_as_percent_of_the_mean_size": 22.1, "mean_absolute_difference_in_changes_between_members_as_percent_of_their_mean_size": 8.0}, "LDA against r²SCAN+rVV10": {"on_each_member's_sign": {"agree": 3, "disagree": 1}, "on_each_pair's_order": {"agree": 6, "disagree": 0}, "mean_difference": -74.4, "mean_absolute_difference_as_percent_of_the_mean_size": 26.5, "mean_absolute_difference_in_changes_between_members_as_percent_of_their_mean_size": 12.1}, "HSE06 against r²SCAN+rVV10": {"on_each_member's_sign": {"agree": 4, "disagree": 0}, "on_each_pair's_order": {"agree": 6, "disagree": 0}, "mean_difference": 20.0, "mean_absolute_difference_as_percent_of_the_mean_size": 7.9, "mean_absolute_difference_in_changes_between_members_as_percent_of_their_mean_size": 9.8}}}, {"quantity": "the wurtzite phase's gap, in eV", "methods_and_checks": ["DFT, from structures that the learned potential PET-MAD proposed. Each semilocal functional has its own relaxations, and any other method is a single point on those of r²SCAN+rVV10. The gap counts a defect's level. The nearest checks against measurements follow. The HSE06 gap, against AlScN, AlBN, AlYN and ZnMgO films: 12% off on 13 values (mark 10%); the changes are 39% off; 7 of 8 go the right way. This missed our marks."], "members": [{"member": "AlN", "r²SCAN+rVV10": 1.8, "r²SCAN": 1.9, "PBEsol": 1.46, "LDA": 1.48, "HSE06": 2.53}, {"member": "GaN", "r²SCAN+rVV10": 1.13, "r²SCAN": 1.23, "PBEsol": 0.88, "LDA": 0.87, "HSE06": 1.86}, {"member": "Al0.75Sc0.25N", "r²SCAN+rVV10": 1.71, "r²SCAN": 1.79, "PBEsol": 1.39, "LDA": 1.39, "HSE06": 2.38}, {"member": "Al0.67Sc0.33N", "r²SCAN+rVV10": 1.85, "r²SCAN": 1.92, "PBEsol": 1.5, "LDA": 1.5, "HSE06": 2.49}], "agreement": {"margin": 0.03, "all methods": {"on_each_member's_sign": {"agree": 4, "disagree": 0}, "on_each_pair's_order": {"agree": 5, "disagree": 1}}, "r²SCAN against r²SCAN+rVV10": {"on_each_member's_sign": {"agree": 4, "disagree": 0}, "on_each_pair's_order": {"agree": 5, "disagree": 0, "too_close_to_tell": 1}, "mean_difference": 0.0875, "mean_absolute_difference_as_percent_of_the_mean_size": 5.4, "mean_absolute_difference_in_changes_between_members_as_percent_of_their_mean_size": 4.9}, "PBEsol against r²SCAN+rVV10": {"on_each_member's_sign": {"agree": 4, "disagree": 0}, "on_each_pair's_order": {"agree": 6, "disagree": 0}, "mean_difference": -0.315, "mean_absolute_difference_as_percent_of_the_mean_size": 19.4, "mean_absolute_difference_in_changes_between_members_as_percent_of_their_mean_size": 14.2}, "LDA against r²SCAN+rVV10": {"on_each_member's_sign": {"agree": 4, "disagree": 0}, "on_each_pair's_order": {"agree": 5, "disagree": 0, "too_close_to_tell": 1}, "mean_difference": -0.312, "mean_absolute_difference_as_percent_of_the_mean_size": 19.3, "mean_absolute_difference_in_changes_between_members_as_percent_of_their_mean_size": 12.0}, "HSE06 against r²SCAN+rVV10": {"on_each_member's_sign": {"agree": 4, "disagree": 0}, "on_each_pair's_order": {"agree": 5, "disagree": 1}, "mean_difference": 0.693, "mean_absolute_difference_as_percent_of_the_mean_size": 42.7, "mean_absolute_difference_in_changes_between_members_as_percent_of_their_mean_size": 14.7}}}, {"quantity": "the barrier to uniform reversal by the layered hexagonal structure, in meV per formula unit", "methods_and_checks": ["DFT, from structures that the learned potential PET-MAD proposed. Each semilocal functional has its own relaxations, and any other method is a single point on those of r²SCAN+rVV10. A barrier is its top over the starting state, so it leaves out the larger climb from any lower structure on the way. Barriers have no measured values. The nearest checks against measurements follow, for r²SCAN+rVV10. The steepest slope of a uniform reversal's energy against its polarisation, in stress-free cells, against alloy films' coercive fields: 4.0 times as large on 9 values (mark 50%). This missed our marks. In clamped AlScN it's 6 times. Films switch by nuclei and moving walls. That slope's relative changes, against those of coercive fields: the changes are 39% off; 12 of 14 go the right way. This met our marks."], "members": [{"member": "AlN", "r²SCAN+rVV10": 168.2, "r²SCAN": 176.8, "PBEsol": 142.6, "LDA": 141.0, "HSE06": 168.0}, {"member": "GaN", "r²SCAN+rVV10": 419.5, "r²SCAN": 427.5, "PBEsol": 400.7, "LDA": 416.0, "HSE06": 424.8}, {"member": "Al0.75Sc0.25N", "r²SCAN+rVV10": 90.4, "r²SCAN": 99.3, "PBEsol": 63.0, "LDA": 57.3, "HSE06": 90.4}, {"member": "Al0.67Sc0.33N", "r²SCAN+rVV10": 75.6, "r²SCAN": 83.9, "PBEsol": 50.3, "LDA": 44.5, "HSE06": 76.0}], "agreement": {"margin": 2.0, "all methods": {"on_each_member's_sign": {"agree": 4, "disagree": 0}, "on_each_pair's_order": {"agree": 6, "disagree": 0}}, "r²SCAN against r²SCAN+rVV10": {"on_each_member's_sign": {"agree": 4, "disagree": 0}, "on_each_pair's_order": {"agree": 6, "disagree": 0}, "mean_difference": 8.45, "mean_absolute_difference_as_percent_of_the_mean_size": 4.5, "mean_absolute_difference_in_changes_between_members_as_percent_of_their_mean_size": 0.3}, "PBEsol against r²SCAN+rVV10": {"on_each_member's_sign": {"agree": 4, "disagree": 0}, "on_each_pair's_order": {"agree": 6, "disagree": 0}, "mean_difference": -24.3, "mean_absolute_difference_as_percent_of_the_mean_size": 12.9, "mean_absolute_difference_in_changes_between_members_as_percent_of_their_mean_size": 2.4}, "LDA against r²SCAN+rVV10": {"on_each_member's_sign": {"agree": 4, "disagree": 0}, "on_each_pair's_order": {"agree": 6, "disagree": 0}, "mean_difference": -23.7, "mean_absolute_difference_as_percent_of_the_mean_size": 12.6, "mean_absolute_difference_in_changes_between_members_as_percent_of_their_mean_size": 8.4}, "HSE06 against r²SCAN+rVV10": {"on_each_member's_sign": {"agree": 4, "disagree": 0}, "on_each_pair's_order": {"agree": 6, "disagree": 0}, "mean_difference": 1.38, "mean_absolute_difference_as_percent_of_the_mean_size": 0.8, "mean_absolute_difference_in_changes_between_members_as_percent_of_their_mean_size": 1.5}}}, {"quantity": "the barrier on the lowest free path found, in meV per formula unit", "methods_and_checks": ["DFT, from structures that the learned potential PET-MAD proposed. Each semilocal functional has its own relaxations, and any other method is a single point on those of r²SCAN+rVV10. A barrier is its top over the starting state, so it leaves out the larger climb from any lower structure on the way. On a free path the rows of atoms needn't reverse in step, so its barrier depends on the cell's size. The main method is r²SCAN+rVV10. The other methods have only the saddle that is highest in the main one. Barriers have no measured values. The nearest checks against measurements follow, for r²SCAN+rVV10. The steepest slope of a uniform reversal's energy against its polarisation, in stress-free cells, against alloy films' coercive fields: 4.0 times as large on 9 values (mark 50%). This missed our marks. In clamped AlScN it's 6 times. Films switch by nuclei and moving walls. That slope's relative changes, against those of coercive fields: the changes are 39% off; 12 of 14 go the right way. This met our marks."], "members": [{"member": "AlN", "r²SCAN+rVV10": 80.3, "r²SCAN": 77.1, "PBEsol": 78.7, "LDA": 81.7, "HSE06": 77.8}, {"member": "GaN", "r²SCAN+rVV10": 100.2, "r²SCAN": 94.4, "PBEsol": 94.2, "LDA": 101.4, "HSE06": 90.7}, {"member": "Al0.75Sc0.25N", "r²SCAN+rVV10": 65.4, "r²SCAN": 63.9, "PBEsol": 60.1, "LDA": 59.2, "HSE06": 63.5}, {"member": "Al0.67Sc0.33N", "note": "Its own record lists a doubt. In LDA no saddle was found near the free path's top, so it has no value there.", "r²SCAN+rVV10": 59.6, "r²SCAN": 70.0, "PBEsol": 36.8, "HSE06": 59.3}], "agreement": {"margin": 2.0, "all methods": {"on_each_member's_sign": {"agree": 4, "disagree": 0}, "on_each_pair's_order": {"agree": 5, "disagree": 1}}, "r²SCAN against r²SCAN+rVV10": {"on_each_member's_sign": {"agree": 4, "disagree": 0}, "on_each_pair's_order": {"agree": 5, "disagree": 1}, "mean_difference": -0.025, "mean_absolute_difference_as_percent_of_the_mean_size": 6.8, "mean_absolute_difference_in_changes_between_members_as_percent_of_their_mean_size": 36.8}, "PBEsol against r²SCAN+rVV10": {"on_each_member's_sign": {"agree": 4, "disagree": 0}, "on_each_pair's_order": {"agree": 6, "disagree": 0}, "mean_difference": -8.93, "mean_absolute_difference_as_percent_of_the_mean_size": 11.7, "mean_absolute_difference_in_changes_between_members_as_percent_of_their_mean_size": 47.0}, "HSE06 against r²SCAN+rVV10": {"on_each_member's_sign": {"agree": 4, "disagree": 0}, "on_each_pair's_order": {"agree": 6, "disagree": 0}, "mean_difference": -3.55, "mean_absolute_difference_as_percent_of_the_mean_size": 4.6, "mean_absolute_difference_in_changes_between_members_as_percent_of_their_mean_size": 20.6}, "LDA against r²SCAN+rVV10": {"on_each_member's_sign": {"agree": 3, "disagree": 0}, "on_each_pair's_order": {"agree": 3, "disagree": 0}, "mean_difference": -1.2, "mean_absolute_difference_as_percent_of_the_mean_size": 3.6, "mean_absolute_difference_in_changes_between_members_as_percent_of_their_mean_size": 21.8}}}, {"quantity": "the polarisation that reverses by the layered hexagonal structure, in μC/cm²", "methods_and_checks": ["DFT, from structures that the learned potential PET-MAD proposed. Each semilocal functional has its own relaxations, and any other method is a single point on those of r²SCAN+rVV10. The nearest checks against measurements follow, for r²SCAN+rVV10. The polarisation, against the remanent one of AlScN, AlBN, AlYN, AlGdN, GaScN and ZnMgO films: 7% off on 15 values (mark 10%); the changes are 37% off; 6 of 6 go the right way. This met our marks."], "members": [{"member": "AlN", "r²SCAN+rVV10": 127.4, "r²SCAN": 127.3, "PBEsol": 126.3, "LDA": 128.4}, {"member": "GaN", "r²SCAN+rVV10": 129.8, "r²SCAN": 129.2, "PBEsol": 129.5, "LDA": 132.2}, {"member": "Al0.75Sc0.25N", "r²SCAN+rVV10": 107.7, "r²SCAN": 108.5, "PBEsol": 106.3, "LDA": 106.7}, {"member": "Al0.67Sc0.33N", "r²SCAN+rVV10": 103.2, "r²SCAN": 104.3, "PBEsol": 100.8, "LDA": 100.3}], "agreement": {"margin": 0.3, "all methods": {"on_each_member's_sign": {"agree": 4, "disagree": 0}, "on_each_pair's_order": {"agree": 6, "disagree": 0}}, "r²SCAN against r²SCAN+rVV10": {"on_each_member's_sign": {"agree": 4, "disagree": 0}, "on_each_pair's_order": {"agree": 6, "disagree": 0}, "mean_difference": 0.3, "mean_absolute_difference_as_percent_of_the_mean_size": 0.6, "mean_absolute_difference_in_changes_between_members_as_percent_of_their_mean_size": 6.0}, "PBEsol against r²SCAN+rVV10": {"on_each_member's_sign": {"agree": 4, "disagree": 0}, "on_each_pair's_order": {"agree": 6, "disagree": 0}, "mean_difference": -1.3, "mean_absolute_difference_as_percent_of_the_mean_size": 1.1, "mean_absolute_difference_in_changes_between_members_as_percent_of_their_mean_size": 6.6}, "LDA against r²SCAN+rVV10": {"on_each_member's_sign": {"agree": 4, "disagree": 0}, "on_each_pair's_order": {"agree": 6, "disagree": 0}, "mean_difference": -0.125, "mean_absolute_difference_as_percent_of_the_mean_size": 1.6, "mean_absolute_difference_in_changes_between_members_as_percent_of_their_mean_size": 18.0}}}]}